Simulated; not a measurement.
{"formula": "MnCl4", "space_group": "P2/c", "property": "magnetic ground state among collinear orders", "method": {"name": "r²SCAN+U+rVV10 (U = 1.7 eV on Mn)", "program": "dft", "known_error": "On oxides and halides with a U in our tests, it told rightly whether a magnet has a net moment or is an antiferromagnet in 158 of 184, missed measured ordered moments by 0.3 μB on average, and gave an order to 10 of 11 that really have none. Its competing phases and elements may have used any of our builds. Put on one zero, their energies agreed within 0.13 meV per atom in nine of ten, but about one magnetic run in fifty ended in another state."}, "notes": ["The moments are spins alone, and a site's is that within a sphere whose radius is about 0.4 of its atom's shortest bond.", "A label such as Cl1 counts that element's sites, in the structure's order.", "In our tests on five chlorides and bromides, the gap in r²SCAN with a U was up to 1.5 eV too narrow."], "caution": "Some of these results are doubtful; see the notes after them.", "values": {"magnetic_order": "ferromagnetic", "kind_of_order_is_decided_in_this_method": true, "net_moment_μB_per_formula_unit": 3.0, "magnetisation_T": 0.31, "site_moments_μB": {"Mn": 3.06, "Cl1": -0.09, "Cl2": -0.06}, "list_of_orders": [{"order": "parallel spins", "energy_meV_per_magnetic_atom": 0}, {"order": "spins opposed in none of the Mn–Mn pairs at 3.51 Å, all at 5.79 Å and none at 5.94 Å", "energy_meV_per_magnetic_atom": 2.4}, {"order": "spins opposed in none of the Mn–Mn pairs at 3.51 Å, none at 5.79 Å and all at 5.94 Å", "energy_meV_per_magnetic_atom": 3.1}, {"order": "spins opposed in none of the Mn–Mn pairs at 3.51 Å, all at 5.79 Å and all at 5.94 Å", "energy_meV_per_magnetic_atom": 3.1}, {"order": "spins opposed in all of the Mn–Mn pairs at 3.51 Å, none at 5.79 Å and none at 5.94 Å", "energy_meV_per_magnetic_atom": 6.4}]}, "structure": {"cell": {"a": 5.944, "b": 6.913, "c": 5.868, "beta": 108.48}, "sites": [["Mn", "2e", 0, 0.1388, 0.25], ["Cl", "4g", 0.226, 0.115, 0.9975], ["Cl", "4g", 0.244, 0.354, 0.4665]], "relaxed_in": "r²SCAN+U+rVV10 (U = 1.7 eV on Mn)", "starting_structure": "a calculated one, made by putting other elements into a structure from the Materials Project or the Crystallography Open Database and relaxing it with the learned potential PET-OMat"}, "ground_state": {"method": "r²SCAN+U+rVV10", "program": "dft", "energy_above_hull_meV_per_atom": 67}, "notes_on_the_results": {"notes": ["By their coarse meshes of k-points, the list's energies can be several meV off.", "This is the lowest state found from 18 collinear starts. The list's distances and energies, per Mn, are from rougher runs with fewer k-points, on the structure relaxed from parallel spins. With the two compared states relaxed and with the full k-points, the best other state lies 2.4 meV per Mn higher. The list leaves out further states, from +4.3 up."]}}